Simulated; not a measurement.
{"formula": "K2TaCl6", "space_group": "Fm-3m", "property": "dielectric response", "method": {"name": "PBEsol+U (U = 2.5 eV on Ta) perturbation theory, at 0 K, in its magnetic order and averaged over that order's domains", "program": "dft", "known_error": "In our tests of PBEsol on magnetic insulators, nearly all with a U, the electronic permittivity was typically 17% above the measured one (17 crystals, whose mean errors ran from 5 to 40%), and the static one typically 15% off, mostly too high, and at worst by about 43% (19, many measured at room temperature), but no tested crystal had a moment on a 4d or 5d metal."}, "notes": ["The indices and the reflectance, at normal incidence, hold well below the gap and above the vibrations, and the polarisability is by Clausius and Mossotti's relation.", "Tensors have x along a and y in the plane of a and b, and a Born tensor is that of the atom at its site's listed position, with a row for each direction of the field.", "The listed frequencies are harmonic, at Γ and transverse, with each degenerate set given once, and a negative one is imaginary. Stability away from Γ wasn't calculated.", "The values leave out spin–orbit coupling.", "The remaining notes are on the crystal's structure and ground state.", "A real form can lie above another if it is made at high pressure or temperature. DFT can also misrank two forms, as r²SCAN puts rutile above anatase, and hcp Co above bcc.", "Without a U, the gap in r²SCAN+rVV10 of a compound with moments on an open d shell can be several times too narrow.", "The magnetic orders were compared without spin–orbit coupling, which is strong on Ta, and can change which is lowest.", "r²SCAN+rVV10 can choose the wrong magnetic order, or give one to a crystal that really has none."], "caution": "Some of these results are doubtful; see the notes after them.", "structure": {"cell": {"a": 9.799}, "sites": [["K", "8c", 0.25, 0.25, 0.25], ["Ta", "4a", 0, 0, 0], ["Cl", "24e", 0.2454, 0, 0]], "relaxed_in": "r²SCAN+rVV10", "starting_structure": "a measured one from the Crystallography Open Database"}, "values": {"static_permittivity": null, "electronic_permittivity": 3.3, "ionic_permittivity": null, "refractive_index": 1.82, "principal_refractive_indices": [1.817, 1.817, 1.817], "birefringence": 0.0, "reflectance_below_the_gap": 0.084, "electronic_polarisability_Å3_per_formula_unit": 25.1, "static_permittivity_tensor": null, "electronic_permittivity_tensor": [[3.3, 0, 0], [0, 3.3, 0], [0, 0, 3.3]], "born_charges_e": [{"site": "K", "mean": 1.27}, {"site": "Ta", "mean": 3.91}, {"site": "Cl", "mean": -1.08, "tensor": [[-1.83, 0, 0], [0, -0.7, 0], [0, 0, -0.7]]}], "infrared_active_frequencies_cm-1": [47, 140, 300], "permittivity_that_each_adds": null, "other_optical_frequencies_cm-1": [-39, 54, 91, 154, 234, 340], "highest_polar_longitudinal_frequency_cm-1": 327}, "measured": ["Measured on K2TaCl6 (phase not stated): refractive index 1.789."], "ground_state": {"method": "r²SCAN+rVV10", "program": "dft", "energy_above_hull_meV_per_atom": 7, "magnetic_order": "ferromagnetic"}, "notes_on_the_results": {"notes": ["In r²SCAN+rVV10 the gap is under 0.3 eV, so the crystal was relaxed again in PBEsol+U, with a U of 2.5 eV on Ta. These results are for that crystal, and the structure that is given is the one from which it began. The new cell is 2.9% larger, and its gap on the k-mesh is 0.95 eV.", "The least direct gap is only 1.21 eV in PBEsol+U, whose gaps are usually too narrow, so the electronic permittivity and the figures that grow with it may be too large. In our tests r²SCAN's ε∞ was 7% above measurement in GaAs, but 29% in Cu₂O, whose band edge has d states.", "The static permittivity is too unsure to count as a result. A vibration at Γ is imaginary, at 39i cm⁻¹, so in PBEsol+U the crystal would distort, unless zero-point motion or heat holds it. The ions' response holds only at a minimum. Moving the atoms along the vibration at 39i cm⁻¹ would lower the space group to I4/m, R-3 or C2/m, or further, depending on how its components are combined. As calculated, the static permittivity would be 13.7.", "The lowest optical vibration's kinetic energy is 100% Cl, and the highest one's 100% Cl.", "With so narrow a gap the electronic permittivity can be far off.", "The structure's symmetry forbids piezoelectricity.", "The remaining notes are on the crystal's structure and ground state.", "Its volume ends 6% smaller than in the measured structure from which it began, which is beyond the usual error.", "Another structure of this formula, one built by analogy with a form of K₂NbCl₆, in space group P4/mnc, lies 6 meV per atom below the crystal.", "A distortion to a lower symmetry strains the crystal by up to 1.4% and shifts atoms by up to 0.01 Å, which is averaged out in the structure that is given."]}, "run_times": {"this_property": ["PBEsol+U single point, 5 runs (9 atoms, spin-polarised): from 4 s (3×3×3 k-mesh, light settings) to 14 s (6×6×6 k-mesh) on 4 vCPUs, summing to 38 s.", "PBEsol+U search for the lowest filling of the orbitals, 2 runs (9 atoms, 16 k-points, spin-polarised, light settings): 5 to 26 s each on 4 vCPUs (Intel Xeon).", "PBEsol+U relaxation (9 atoms, 108 k-points, spin-polarised, 7 steps): 21 s on 4 vCPUs (Intel Xeon).", "PBEsol+U relaxation (9 atoms, 196 k-points, spin-polarised, 2 steps): 8 s on 16 vCPUs (AMD EPYC).", "PBEsol+U single point with band energies (9 atoms, 196 k-points, bands at 66 k-points, spin-polarised): 9 s on 16 vCPUs (AMD EPYC).", "PBEsol+U single point with band energies, 2 runs (9 atoms, 196 k-points, spin-polarised): 12 s (bands at 11 k-points) and 14 s (bands at 22 k-points) on 4 vCPUs (AMD EPYC).", "PBEsol+U DFPT Γ-point phonons, permittivity and Born charges with their ground state (9 atoms, 98 k-points, 256-point k-mesh for the field's response in a reduced basis, 640-point k-mesh for the sum of the electric susceptibility, spin-polarised): 2.3 min on 16 vCPUs (AMD EPYC).", "Together these used 49 vCPU-minutes."]}}